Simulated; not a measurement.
{"formula": "CaScNpO6", "space_group": "P-31c", "property": "effective masses", "method": {"name": "r²SCAN without spin–orbit coupling or phonons, as the bare bands' conductivity masses, averaged over each edge's carriers at 300 K", "program": "The DFT code and BoltzTraP2 26.3.1"}, "notes": ["A carrier's mass is the harmonic mean over directions.", "The distance to the next band is the least at one k-point, among the states within 0.1 eV of the edge.", "A density-of-states mass gives the effective density of states at 300 K, and can lie under the conductivity mass where a band isn't parabolic.", "Values are capped at 50 mₑ. A heavier mass is only rough, and the interpolation's noise can make it far too light.", "In reality an actinide's 5f bands are much changed by spin–orbit coupling and by correlation, which are left out, so the figures for any edge that is made of them are only a rough guide.", "The remaining notes are on the crystal's structure and ground state.", "Where empty 5f levels set the gap, that in r²SCAN can be far narrower than a hybrid functional's, and we haven't tested it against measurement.", "With spin–orbit coupling a gap in r²SCAN is usually too narrow, so it needn't be nearer the real one than the gap without."], "caution": "Some of these results are doubtful; see the notes after them.", "structure": {"cell": {"a": 5.515, "c": 9.615}, "sites": [["Ca", "2b", 0, 0, 0], ["Sc", "2c", "1/3", "2/3", 0.25], ["Np", "2d", "2/3", "1/3", 0.25], ["O", "12i", 0.0126, 0.3678, 0.6402]], "relaxed_in": "r²SCAN", "starting_structure": "a calculated one from the Alexandria database"}, "values": {"electron_mass_mₑ": "over 50", "electron_masses_by_direction_mₑ": {"in the ab plane": "over 50", "along c": "over 50"}, "electron_density_of_states_mass_mₑ": 28, "effective_density_of_conduction_states_at_300_K_per_cm3": 3.7e+21, "conduction_bottom_at": "Γ", "distance_to_the_next_conduction_band_eV": 0.0, "hole_mass_mₑ": 3.6, "hole_masses_by_direction_mₑ": {"in the ab plane": 3.9, "along c": 3.1}, "hole_density_of_states_mass_mₑ": 3.6, "effective_density_of_valence_states_at_300_K_per_cm3": 1.7e+20, "valence_top_at": "Γ", "distance_to_the_next_valence_band_eV": 0.07}, "ground_state": {"method": "r²SCAN", "program": "dft", "energy_above_hull_meV_per_atom": 72, "magnetic_order": "none"}, "notes_on_the_results": {"notes": ["Electrons, whose edge lies at Γ: 96 mₑ in the ab plane and 150 along c, with a harmonic mean of 110. Their density-of-states mass, with all bands and valleys, is 27.8 mₑ. At the edge's own wavevector, the next band lies 0.04 eV higher. Among the states within 0.1 eV of the edge, that vertical distance falls to zero.", "The gap of these bands, 1.40 eV, is well under HSE06's with spin–orbit coupling, 2.75, so their edges may be other states than the real ones, or have other shapes."], "on_the_method": {"known_error": "We have no test on bands as narrow as its electrons' and holes', whose masses depend strongly on the functional, and whose real carriers often hop as small polarons."}}, "run_times": {"this_property": ["r²SCAN single point with band energies (18 atoms, 48 k-points, bands at 40 k-points): 22 s on 4 vCPUs (Intel Xeon).", "r²SCAN single point with band energies, 4 runs (18 atoms, 48 k-points): from 10 s (bands at 46 k-points) to 39 s (bands at 320 k-points) on 16 vCPUs (Intel Xeon), summing to 98 s.", "BoltzTraP2, band interpolation and Boltzmann transport (18 atoms, 7 bands, 225 irreducible k-points): 5 s on 4 vCPUs (AMD EPYC).", "Together these used 28 vCPU-minutes."]}}